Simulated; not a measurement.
{"formula": "ScTi2Zn9", "space_group": "R-3m", "property": "Bader charges", "method": {"name": "r²SCAN, with Bader's analysis of the density", "program": "our DFT code", "known_error": "In our tests on over 100 crystals, our DFT code's and VASP's mean charges of an element differed by 0.01 e in the median, and by about 0.3 e at most, in perchlorates, where our DFT code's match a calculation with all the electrons."}, "notes": ["Sites are numbered by element in the order of the structure's list, and are given only where an element's atoms differ by 0.05 e or more.", "A Bader charge is not an oxidation state: in a salt it's usually smaller, and in an alloy it also counts how the atoms share the space.", "Our own script averages the atoms' charges, and gives any maximum of the density on a bond between two like atoms of a non-metal or metalloid to those atoms.", "Electrons between the atoms, as in an electride, count as an atom's unless the density has a maximum there.", "The remaining notes are on the crystal's structure and ground state.", "r²SCAN can give a metal moments that are too large, or that the real one lacks, and can choose the wrong order."], "structure": {"cell": {"a": 5.06, "c": 24.578}, "sites": [["Sc", "3a", 0, 0, 0], ["Ti", "6c", 0, 0, 0.1473], ["Zn", "3b", 0, 0, 0.5], ["Zn", "6c", 0, 0, 0.3348], ["Zn", "18h", 0.1635, 0.8365, 0.2479]], "relaxed_in": "r²SCAN", "starting_structure": "a calculated one from the Alexandria database"}, "values": {"mean_charges_e": {"Sc": 1.53, "Ti": 1.15, "Zn": -0.43}, "charges_of_unlike_sites_e": {"Zn1": -0.47, "Zn2": -0.36, "Zn3": -0.44}, "mean_basin_volumes_Å3": {"Sc": 12.6, "Ti": 12.9, "Zn": 15.9}}, "ground_state": {"method": "r²SCAN", "program": "our DFT code", "energy_above_hull_meV_per_atom": 12, "magnetic_order": "ferromagnetic"}, "run_times": {"this_property": ["Our DFT code, r²SCAN single point with Bader charges (12 atoms, 512 k-points, spin-polarised): 42 s on 16 vCPUs (AMD EPYC)."]}}